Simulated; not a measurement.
{"formula": "La5Pb3", "space_group": "P6_3/mcm", "property": "surface energy and work function", "of": {"face": "(1 0 -1 1)", "termination": "La, with Pb at 0.65 Å beneath it as cut"}, "method": {"name": "r²SCAN on a slab", "program": "dft", "known_error": "In our r²SCAN tests on four faces of Fe and Ni, work functions were 0.25 to 1.0 eV too low, and Fe's mean surface energy matched measurement; other magnets' are untested."}, "notes": ["The slab was started in the crystal's magnetic order, and no other was tried at the face.", "The surface stress is rough: in our test on one face of a metal, it went from 0.8 to 1.9 N/m with the mesh and the thickness.", "The moments are sizes, for each element's outermost atoms, however deep those lie. Each is within a sphere whose radius is about 0.4 of its atom's shortest bond, so a change in that bond at the face changes the value by that alone.", "The cut parts a slightly buckled plane of atoms, and a face that ends in the whole plane can have very different values.", "The cut breaks 15.1 La–Pb (3.29 to 3.68 Å) and 7.5 La–La (3.48 to 4.04 Å) bonds per nm², for the two new faces together.", "The slab is bare and stoichiometric. A learned potential (PET-OMat) chose its cut and starting positions, from which r²SCAN relaxed it, with its middle held. A reconstruction may have been missed, and no other thickness was tried.", "The values leave out spin–orbit coupling.", "The remaining notes are on the crystal's structure and ground state.", "r²SCAN can give a metal moments that are too large, or that the real one lacks, and can choose the wrong order."], "structure": {"cell": {"a": 9.717, "c": 6.962}, "sites": [["La", "4d", "1/3", "2/3", 0], ["La", "6g", 0.2611, 0, 0.25], ["Pb", "6g", 0.6175, 0, 0.25]], "relaxed_in": "r²SCAN", "starting_structure": "a calculated one from the Materials Project", "slab": {"atoms": 32, "thickness_A": 10.7, "surface_cell": {"a": 9.72, "b": 11.95, "gamma": 66.0}}}, "values": {"surface_energy_J_per_m2": 0.84, "work_function_eV": 2.95, "tensile_surface_stress_averaged_over_directions_N_per_m": 0.9, "outer_atoms_move_out_from_slab_middle_A": {"La": -0.28}, "moment_within_spheres_of_topmost_atoms_μB": {"La": 0.29}, "their_moment_within_spheres_in_the_crystal_μB": {"La": 0.21}}, "ground_state": {"method": "r²SCAN", "program": "dft", "energy_above_hull_meV_per_atom": 0, "magnetic_order": "ferromagnetic"}, "run_times": {"this_property": ["The learned potential PET-OMat, first guess at the structure, which DFT may not use (16 atoms): 17 s on 4 vCPUs (AMD EPYC).", "The learned potential PET-OMat, screening and relaxations of candidate slabs, 3 runs (at most 96 atoms): from 68 s (1 face) to 4.2 min (12 faces) on 16 vCPUs (AMD EPYC), summing to 6.7 min.", "r²SCAN relaxation in a fixed cell, 5 runs (32 atoms, spin-polarised, cell with vacuum): from 2.6 min to 6.2 min (both of those: 16 k-points, 5 steps) on 16 vCPUs (Intel Xeon), summing to 21 min.", "r²SCAN single point, 8 runs (spin-polarised): from 50 s (16 atoms, 360 k-points) to 5.3 min (32 atoms, 48 k-points, cell with vacuum) on 16 vCPUs, summing to 25 min.", "Together these used 14 vCPU-hours.", "These runs were for 5 cuts of its faces together."]}}